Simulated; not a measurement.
{"formula": "TaFe2B", "space_group": "Cmcm", "property": "orbital make-up of the electronic states", "method": {"name": "r²SCAN, with Löwdin's projections of the states", "program": "our DFT code", "known_error": "In our tests on 61 crystals, our DFT code and VASP agreed within 0.05 eV on a centre and 1 point on a share nine times in ten, but another choice of orbitals often changes a share by 10 to 60% of itself, and typically moves a centre by 0.1 eV, or by 0.3 for an early metal's d and 0.7 for a metal's p."}, "notes": ["Our DFT code projects the states on free atoms' orbitals, made orthogonal by Löwdin's method, and our own script averages over energy, so counts and shares are approximate.", "A shell's centre is the mean energy of the middle 80% of its filled states, over all its element's atoms, and its marks are the means around their 10% and 90% points. Its count includes its share of the bonds, so a formally empty shell has one too.", "Energies are from the Fermi level, and states are counted down to −12 eV, or −17 for Ta 5d and B 2p. A shell may have gaps between its marks, so its centre is a mean and needn't be a level. Weight in a distant band can pull a mark far out, and the centre too.", "Densities of states are of both spins, and are converged to about 5%, except beside narrow peaks and in dips. Those at the Fermi level are averaged over about 0.1 eV, so beside a steep edge they take in its tail.", "The rest of the states lies in shells that aren't named, such as most elements' outer s, or in no orbital, as between the atoms. Most metals' empty p shells aren't projected on, so their neighbours' counts and shares take in part of that weight.", "These states are calculated without spin–orbit coupling, which would split Ta 5d.", "The remaining notes are on the crystal's structure and ground state.", "r²SCAN puts the magnetic metals Cr, Fe and Co too low in energy beside many of their compounds, so one that has been made can seem unstable, most of all where that element is among its competing phases.", "r²SCAN can give a metal moments that are too large, or that the real one lacks, and can choose the wrong order."], "caution": "The crystal's structure or ground state is in some doubt; see the notes after the results.", "values": {"filled_shells": {"Ta 5d": {"electrons_per_atom": 4.0, "centre_eV": -2.95, "lower_mark_eV": -6.3, "upper_mark_eV": -0.8}, "Fe 3d": {"electrons_per_atom": 6.7, "centre_eV": -2.63, "lower_mark_eV": -4.9, "upper_mark_eV": -0.8}, "B 2p": {"electrons_per_atom": 2.8, "centre_eV": -4.27, "lower_mark_eV": -6.5, "upper_mark_eV": -1.7}}, "states_at_the_fermi_level_per_eV_per_atom": 0.55, "mean_states_per_eV_per_atom_in_ranges_from_the_fermi_level": {"−1.5 to 0 eV": 0.75, "−0.3 to 0 eV": 0.51, "0 to 0.3 eV": 0.53, "0 to 1.5 eV": 0.55}, "shares_at_the_fermi_level_percent": {"Fe 3d": 69, "Ta 5d": 20, "B 2p": 6, "the rest": 5}, "states_at_the_fermi_level_per_eV_per_atom_of_its_element": {"Ta 5d": 0.44, "Fe 3d": 0.76, "B 2p": 0.12}}, "structure": {"cell": {"a": 3.074, "b": 8.764, "c": 6.569}, "sites": [["Ta", "4c", 0, 0.0544, 0.25], ["Fe", "8f", 0, 0.3487, 0.0537], ["B", "4c", 0, 0.7699, 0.25]], "relaxed_in": "r²SCAN", "starting_structure": "a calculated one from the Alexandria database"}, "ground_state": {"method": "r²SCAN", "program": "our DFT code", "energy_above_hull_meV_per_atom": 89, "magnetic_order": "antiferromagnetic"}, "notes_on_the_results": {"notes": ["Within 1.5 eV of the Fermi level the density of states, per eV and atom and averaged over about 0.1 eV, is highest (1.31) at −1.45 eV. Within 1.5 eV of the Fermi level it is lowest (0.36) at −0.30 eV.", "The remaining notes are on the crystal's structure and ground state.", "Against the structure on which the magnetic orders were first compared, the lowest one's relaxation strains the crystal by up to 1.4% and shifts atoms by up to 0.06 Å."]}, "run_times": {"this_property": ["Our DFT code, r²SCAN single point with density of states (16 atoms, 288 k-points, 1,680-point k-mesh for the density of states, spin-polarised): 58 s on 16 vCPUs (AMD EPYC)."]}}